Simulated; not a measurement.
{"formula": "MgZr2Sn", "space_group": "I4/mmm", "property": "plasma frequency and Fermi velocity", "method": {"name": "r²SCAN", "program": "The DFT code and BoltzTraP2 26.3.1", "known_error": "In our tests on 28 metals, its plasma frequencies missed the measured ones by 13% in the median and were mostly too high, most of all in the magnets Fe and FeSn, at 1.7 and 2.6 times the measured."}, "notes": ["BoltzTraP2 interpolated the bands from 288 irreducible k-points. The sums over the Fermi surface are at 300 K, without spin–orbit coupling. The plasma frequency is Drude's, unscreened. All electrons are taken to have one mean free path λ, which isn't calculated. Correlations that make electrons heavier are left out."], "structure": {"cell": {"a": 4.363, "c": 9.109}, "sites": [["Mg", "2a", 0, 0, 0], ["Zr", "4d", 0, 0.5, 0.25], ["Sn", "2b", 0, 0, 0.5]], "relaxed_in": "r²SCAN", "starting_structure": "a calculated one from the Alexandria database"}, "values": {"plasma_frequency_eV": 3.94, "rms_fermi_velocity_1e5_m_per_s": 4.97, "resistivity_times_mean_free_path_1e-16_ohm_m2": 16.5, "lowest_plasma_frequency_eV": 2.39, "highest_plasma_frequency_eV": 4.51, "resistivity_times_mean_free_path_along_best_axis_1e-16_ohm_m2": 12.9, "resistivity_times_mean_free_path_along_worst_axis_1e-16_ohm_m2": 37.8}, "ground_state": {"method": "r²SCAN", "program": "dft", "energy_above_hull_meV_per_atom": 66, "magnetic_order": "none"}, "notes_on_the_results": {"notes": ["The plasma frequency is 4.51 eV in the ab plane and 2.39 along c, with a root mean square of 3.94. On their own k-mesh, these sums have 0.52 states per eV and atom at the Fermi level.", "The resistivity times λ is 12.9 × 10⁻¹⁶ Ω m² in the ab plane and 37.8 along c, with a harmonic mean of 16.5."]}, "run_times": {"this_property": ["r²SCAN single point with band energies, 3 runs (4 atoms, 600 k-points): from 7 s (bands at 89 k-points) to 16 s (bands at 320 k-points) on 4 vCPUs (AMD EPYC), summing to 34 s.", "BoltzTraP2, band interpolation and Boltzmann transport, 2 runs (4 atoms, 5 bands): 5 s (288 irreducible k-points) and 7 s (89 irreducible k-points) on 4 vCPUs (Intel Xeon).", "Together these used 3.1 vCPU-minutes."]}}